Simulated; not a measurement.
{"formula": "Zr10WSb5", "space_group": "I422", "property": "electric field gradients and quadrupole couplings", "method": {"name": "r²SCAN", "program": "dft", "known_error": "In our tests on 74 crystals, 83 quadrupole couplings of various elements lay typically 10% from the measured ones, and within 25% four times in five, though small ones can be far off."}, "notes": ["The gradients are for atoms at rest. Vzz is the tensor's principal value of largest size. A coupling is the size of eQVzz/h, for the isotope's tabulated quadrupole moment Q (Stone, IAEA, INDC(NDS)-0833, 2021). A site's number counts its element's sites in the structure's order.", "Spin–orbit coupling is left out, which can move the gradients at and beside W and Sb. In our tests it moved some heavy elements' by next to nothing, and Bi's in Bi₂Se₃ by over half.", "We haven't compared a gradient at W with measurement, so the known error doesn't cover it."], "caution": "Some of these results are doubtful; see the notes after them.", "structure": {"cell": {"a": 11.198, "c": 5.632}, "sites": [["Zr", "4c", 0, 0.5, 0], ["Zr", "16k", 0.0772, 0.215, 0.2418], ["W", "2a", 0, 0, 0], ["Sb", "2b", 0, 0, 0.5], ["Sb", "8j", 0.1624, 0.6624, 0.25]], "relaxed_in": "r²SCAN", "starting_structure": "a calculated one, made by putting other elements into a structure from the Materials Project or the Crystallography Open Database and relaxing it with the learned potential PET-OMat"}, "values": {"sites": {"Zr1": {"Vzz_1e21_V_per_m2": 2.56, "asymmetry": 0.52, "isotope": "91Zr", "quadrupole_coupling_size_MHz": 10.9, "highest_NQR_line_MHz": 3.12}, "Zr2": {"Vzz_1e21_V_per_m2": -5.34, "asymmetry": 0.38, "isotope": "91Zr", "quadrupole_coupling_size_MHz": 22.7, "highest_NQR_line_MHz": 6.64}, "W": {"Vzz_1e21_V_per_m2": 16.8, "asymmetry": 0.0}, "Sb1": {"Vzz_1e21_V_per_m2": -0.85, "asymmetry": 0.0, "Vzz_axis": "along c (towards a neighbouring W)", "isotope": "121Sb", "quadrupole_coupling_size_MHz": 11.1, "highest_NQR_line_MHz": 3.34}, "Sb2": {"Vzz_1e21_V_per_m2": 12.8, "asymmetry": 0.91, "Vzz_axis": "at 62° to its shortest bond (to Zr)", "isotope": "121Sb", "quadrupole_coupling_size_MHz": 168, "highest_NQR_line_MHz": 45.1}}}, "ground_state": {"method": "r²SCAN", "program": "dft", "energy_above_hull_meV_per_atom": 40, "magnetic_order": "none"}, "notes_on_the_results": {"notes": ["By Löwdin's projections, Sb1's p orbital along the axis of Vzz holds 1.19 electrons, and the two across it 1.22 each on average; Sb2's p orbital along the axis of Vzz holds 1.22 electrons, and the two across it 1.27 each on average. These counts move charge from anions to cations, so they compare only between sites with like neighbours, and to about 0.03 electron. In our tests an imbalance of under 0.2 electron followed the gradient poorly.", "At Zr1, Zr2 and W, a coarser mesh of k-points may change the gradient by up to a quarter, or by 0.04 × 10²¹ V/m² where it is small.", "Where the asymmetry is near 1, Vzz's sign and axis say little."]}, "run_times": {"this_property": ["r²SCAN single point with electric field gradients, 2 runs (16 atoms): 20 s (320 k-points) and 26 s (648 k-points) on 16 vCPUs.", "r²SCAN single point (16 atoms, 320 k-points): 30 s on 16 vCPUs (AMD EPYC).", "Together these used 20 vCPU-minutes."]}}